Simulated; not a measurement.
{"series": "Zr adatoms at steps of Al", "what_changes": "the step", "about": "These values are gathered from the members' own records, and the series may have further members that aren't given here. A pair of members is compared in the methods that have both. The methods disagree on it if two put it in opposite orders, each by more than any stated margin, and it's otherwise too close to tell if one is within that margin. Signs are counted likewise. A percentage is null where the mean size is within the margin. Agreement between methods doesn't show that they're right.", "quantities": [{"quantity": "barrier for hopping along the step's foot, in eV", "methods_and_checks": ["Plane-wave PAW in the DFT code. Sites and paths were searched on a learned potential that was corrected to each member's first method, and were converged in every semilocal one, while any hybrid's values are single points. The steps lie only four to six rows apart, and wider terraces weren't tried. That, the slab's thinness and its k-mesh can each move a small value by a large part of itself. A barrier for hopping is the highest saddle on the lowest route that was found from the adatom's lowest site to a copy of it, less that site's energy. Against 5 measured barriers along steps, r²SCAN+rVV10's median error is 35% (0.27 eV), and against 10 measured Ehrlich–Schwoebel barriers it is 0.15 eV (120% of their mean size), with 0.68 eV the worst. PBEsol's are 39% and 136%, and RPBE's 30% and 98%. Always guessing the median measured value would err by 18% and 0.05 eV (44%), so both miss our marks. It was noticed afterwards that one measured descent probably counts from a trap at the step's brink. Counted so, r²SCAN+rVV10's median error falls to 0.10 eV (85%), which still misses. Real steps have kinks, at which descent can be easier."], "members": [{"member": "a B step (with a triangular microfacet) of Al(111)", "note": "Its own record lists a doubt, and the adatom is only metastable on the surface.", "r²SCAN+rVV10": 0.192, "PBEsol": 0.139, "RPBE": 0.164}, {"member": "an A step (with a square microfacet) of Al(111)", "note": "Its own record lists a doubt, and the adatom is only metastable on the surface.", "r²SCAN+rVV10": 0.304, "PBEsol": 0.258, "RPBE": 0.252}], "agreement": {"margin": 0.02, "all methods": {"on_each_member's_sign": {"agree": 2, "disagree": 0}, "on_each_pair's_order": {"agree": 1, "disagree": 0}}, "PBEsol against r²SCAN+rVV10": {"on_each_member's_sign": {"agree": 2, "disagree": 0}, "on_each_pair's_order": {"agree": 1, "disagree": 0}, "mean_difference": -0.0495, "mean_absolute_difference_as_percent_of_the_mean_size": 20.0, "mean_absolute_difference_in_changes_between_members_as_percent_of_their_mean_size": 6.3}, "RPBE against r²SCAN+rVV10": {"on_each_member's_sign": {"agree": 2, "disagree": 0}, "on_each_pair's_order": {"agree": 1, "disagree": 0}, "mean_difference": -0.04, "mean_absolute_difference_as_percent_of_the_mean_size": 16.1, "mean_absolute_difference_in_changes_between_members_as_percent_of_their_mean_size": 21.4}}}, {"quantity": "Ehrlich–Schwoebel barrier, by a hop, in eV", "methods_and_checks": ["Plane-wave PAW in the DFT code. Sites and paths were searched on a learned potential that was corrected to each member's first method, and were converged in every semilocal one, while any hybrid's values are single points. The steps lie only four to six rows apart, and wider terraces weren't tried. That, the slab's thinness and its k-mesh can each move a small value by a large part of itself. An Ehrlich–Schwoebel barrier is the descent's saddle less that of the terrace's hop. Against 5 measured barriers along steps, r²SCAN+rVV10's median error is 35% (0.27 eV), and against 10 measured Ehrlich–Schwoebel barriers it is 0.15 eV (120% of their mean size), with 0.68 eV the worst. PBEsol's are 39% and 136%, and RPBE's 30% and 98%. Always guessing the median measured value would err by 18% and 0.05 eV (44%), so both miss our marks. It was noticed afterwards that one measured descent probably counts from a trap at the step's brink. Counted so, r²SCAN+rVV10's median error falls to 0.10 eV (85%), which still misses. Real steps have kinks, at which descent can be easier."], "members": [{"member": "a B step (with a triangular microfacet) of Al(111)", "note": "Its own record lists a doubt, and the adatom is only metastable on the surface.", "r²SCAN+rVV10": 1.009, "RPBE": 0.822}, {"member": "an A step (with a square microfacet) of Al(111)", "note": "Its own record lists a doubt, and the adatom is only metastable on the surface.", "r²SCAN+rVV10": 1.177, "PBEsol": 1.188, "RPBE": 1.082}], "agreement": {"margin": 0.02, "all methods": {"on_each_member's_sign": {"agree": 2, "disagree": 0}, "on_each_pair's_order": {"agree": 1, "disagree": 0}}, "RPBE against r²SCAN+rVV10": {"on_each_member's_sign": {"agree": 2, "disagree": 0}, "on_each_pair's_order": {"agree": 1, "disagree": 0}, "mean_difference": -0.141, "mean_absolute_difference_as_percent_of_the_mean_size": 12.9, "mean_absolute_difference_in_changes_between_members_as_percent_of_their_mean_size": 54.8}}}, {"quantity": "Ehrlich–Schwoebel barrier, by exchange, in eV", "methods_and_checks": ["Plane-wave PAW in the DFT code. Sites and paths were searched on a learned potential that was corrected to each member's first method, and were converged in every semilocal one, while any hybrid's values are single points. The steps lie only four to six rows apart, and wider terraces weren't tried. That, the slab's thinness and its k-mesh can each move a small value by a large part of itself. An Ehrlich–Schwoebel barrier is the descent's saddle less that of the terrace's hop. Against 5 measured barriers along steps, r²SCAN+rVV10's median error is 35% (0.27 eV), and against 10 measured Ehrlich–Schwoebel barriers it is 0.15 eV (120% of their mean size), with 0.68 eV the worst. PBEsol's are 39% and 136%, and RPBE's 30% and 98%. Always guessing the median measured value would err by 18% and 0.05 eV (44%), so both miss our marks. It was noticed afterwards that one measured descent probably counts from a trap at the step's brink. Counted so, r²SCAN+rVV10's median error falls to 0.10 eV (85%), which still misses. Real steps have kinks, at which descent can be easier."], "members": [{"member": "a B step (with a triangular microfacet) of Al(111)", "note": "Its own record lists a doubt, and the adatom is only metastable on the surface.", "r²SCAN+rVV10": 0.031, "RPBE": -0.009}, {"member": "an A step (with a square microfacet) of Al(111)", "note": "Its own record lists a doubt, and the adatom is only metastable on the surface.", "r²SCAN+rVV10": 0.053, "PBEsol": 0.031, "RPBE": 0.038}], "agreement": {"margin": 0.02, "all methods": {"on_each_member's_sign": {"agree": 1, "disagree": 0, "too_close_to_tell": 1}, "on_each_pair's_order": {"agree": 1, "disagree": 0}}, "RPBE against r²SCAN+rVV10": {"on_each_member's_sign": {"agree": 1, "disagree": 0, "too_close_to_tell": 1}, "on_each_pair's_order": {"agree": 1, "disagree": 0}, "mean_difference": -0.0275, "mean_absolute_difference_as_percent_of_the_mean_size": 65.5, "mean_absolute_difference_in_changes_between_members_as_percent_of_their_mean_size": 113.6}}}, {"quantity": "energy at the step's foot, from the terrace, in eV", "methods_and_checks": ["Plane-wave PAW in the DFT code. Sites and paths were searched on a learned potential that was corrected to each member's first method, and were converged in every semilocal one, while any hybrid's values are single points. The steps lie only four to six rows apart, and wider terraces weren't tried. That, the slab's thinness and its k-mesh can each move a small value by a large part of itself. It is negative where the step's foot binds the adatom more strongly than the terrace does. It wasn't checked against measurements."], "members": [{"member": "a B step (with a triangular microfacet) of Al(111)", "note": "Its own record lists a doubt, and the adatom is only metastable on the surface.", "r²SCAN+rVV10": -1.169, "PBEsol": -1.153, "RPBE": -1.072}, {"member": "an A step (with a square microfacet) of Al(111)", "note": "Its own record lists a doubt, and the adatom is only metastable on the surface.", "r²SCAN+rVV10": -1.258, "PBEsol": -1.177, "RPBE": -1.11}], "agreement": {"margin": 0.02, "all methods": {"on_each_member's_sign": {"agree": 2, "disagree": 0}, "on_each_pair's_order": {"agree": 1, "disagree": 0}}, "PBEsol against r²SCAN+rVV10": {"on_each_member's_sign": {"agree": 2, "disagree": 0}, "on_each_pair's_order": {"agree": 1, "disagree": 0}, "mean_difference": 0.0485, "mean_absolute_difference_as_percent_of_the_mean_size": 4.0, "mean_absolute_difference_in_changes_between_members_as_percent_of_their_mean_size": 73.0}, "RPBE against r²SCAN+rVV10": {"on_each_member's_sign": {"agree": 2, "disagree": 0}, "on_each_pair's_order": {"agree": 1, "disagree": 0}, "mean_difference": 0.122, "mean_absolute_difference_as_percent_of_the_mean_size": 10.1, "mean_absolute_difference_in_changes_between_members_as_percent_of_their_mean_size": 57.3}}}, {"quantity": "adsorption energy at the step's foot, in eV", "methods_and_checks": ["Plane-wave PAW in the DFT code. Sites and paths were searched on a learned potential that was corrected to each member's first method, and were converged in every semilocal one, while any hybrid's values are single points. The steps lie only four to six rows apart, and wider terraces weren't tried. That, the slab's thinness and its k-mesh can each move a small value by a large part of itself. An adsorption energy is from the clean slab and the free atom, and is negative where the atom binds. Against 26 measured adsorption energies of metal atoms, nearly all on metals, r²SCAN+rVV10's median error is 26% (0.53 eV; always guessing the measured median gives 15%), and it binds too strongly in 21. That misses our mark of 10%."], "members": [{"member": "a B step (with a triangular microfacet) of Al(111)", "note": "Its own record lists a doubt, and the adatom is only metastable on the surface.", "r²SCAN+rVV10": -5.184, "PBEsol": -5.997, "RPBE": -4.984}, {"member": "a close-packed step of Al(100)", "note": "Its own record lists a doubt, and the adatom is only metastable on the surface.", "r²SCAN+rVV10": -5.129, "PBEsol": -5.878, "RPBE": -4.891}, {"member": "an A step (with a square microfacet) of Al(111)", "note": "Its own record lists a doubt, and the adatom is only metastable on the surface.", "r²SCAN+rVV10": -5.295, "PBEsol": -6.048, "RPBE": -5.024}], "agreement": {"margin": 0.02, "all methods": {"on_each_member's_sign": {"agree": 3, "disagree": 0}, "on_each_pair's_order": {"agree": 3, "disagree": 0}}, "PBEsol against r²SCAN+rVV10": {"on_each_member's_sign": {"agree": 3, "disagree": 0}, "on_each_pair's_order": {"agree": 3, "disagree": 0}, "mean_difference": -0.772, "mean_absolute_difference_as_percent_of_the_mean_size": 14.8, "mean_absolute_difference_in_changes_between_members_as_percent_of_their_mean_size": 38.6}, "RPBE against r²SCAN+rVV10": {"on_each_member's_sign": {"agree": 3, "disagree": 0}, "on_each_pair's_order": {"agree": 3, "disagree": 0}, "mean_difference": 0.236, "mean_absolute_difference_as_percent_of_the_mean_size": 4.5, "mean_absolute_difference_in_changes_between_members_as_percent_of_their_mean_size": 42.8}}}]}